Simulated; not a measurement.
{"formula": "Ga2GeBi", "space_group": "I-42d", "property": "relaxed structure and formation energy", "method": {"name": "r²SCAN+rVV10", "program": "dft"}, "notes": ["A learned potential took the relaxation's first steps, and DFT finished it. No distortion of lower symmetry was looked for, except any that an order of spins or orbitals brings, so the crystal may be unstable against one.", "The values with spin–orbit coupling rest on a further run, with no atom moved. All the others leave it out.", "The hull is built from a list of measured and predicted phases of these elements, in the same method. Most of those were relaxed by a learned potential and then loosely by DFT, which in a few left the potential's cell as it was.", "Without spin–orbit coupling, which lowers free atoms of Tl, Pb, Bi and Po, the cohesive energy is too high.", "The states at the Fermi level are averaged over about 0.1 eV.", "Our list of phases has no other structure of this formula, so none was compared."], "values": {"formation_energy_eV_per_atom": 0.072, "energy_above_hull_meV_per_atom": 72, "cohesive_energy_eV_per_atom": 3.1, "band_gap_eV": 0.0, "states_at_fermi_level_per_eV_per_atom": 0.52, "unenhanced_sommerfeld_coefficient_mJ_per_K2_per_mol_of_atoms": 1.22, "density_g_per_cm3": 6.53, "volume_Å3_per_atom": 26.75, "magnetic_order": "none", "formation_energy_with_spin_orbit_eV_per_atom": 0.073, "band_gap_with_spin_orbit_eV": 0.0, "states_at_fermi_level_with_spin_orbit_per_eV_per_atom": 0.41, "dimensions_of_bonding": 3, "is_polar": false, "nearest_neighbours_Å": {"Ga–Ge": 2.45, "Ga–Bi": 2.75}, "neighbours": {"Ga": "2 Ge at 2.45 Å (119° apart) and 2 Bi at 2.75 Å", "Ge": "4 Ga at 2.45 Å [tetrahedron, angles 105 to 112°]", "Bi": "4 Ga at 2.75 Å [tetrahedron, angles 107 to 114°]"}, "shortest_distances_of_other_pairs_Å": {"Ga–Ga": 3.89}, "lowest_mixture_of_other_formulas": [{"formula": "Ga", "share_of_atoms": 0.5}, {"formula": "Bi", "share_of_atoms": 0.25}, {"formula": "Ge", "share_of_atoms": 0.25}], "energy_above_that_mixture_meV_per_atom": 72}, "structure": {"cell": {"a": 5.992, "c": 11.919}, "sites": [["Ga", "8d", 0.2074, 0.25, 0.125], ["Ge", "4a", 0, 0, 0], ["Bi", "4b", 0, 0, 0.5]], "relaxed_in": "r²SCAN+rVV10", "before_relaxation": {"source": "a calculated one from the Alexandria database", "space_group": "I-42d", "cell": {"a": 6.133, "c": 12.052}, "sites": [["Ga", "8d", 0.2078, 0.25, 0.125], ["Ge", "4a", 0, 0, 0], ["Bi", "4b", 0, 0, 0.5]]}}, "notes_on_the_results": {"notes": ["The formation energy is relative to α-Ga, diamond Ge and rhombohedral Bi.", "No lower state came from starting with parallel or opposed spins."], "on_the_method": {"known_error": "On compounds with a large volume per atom in our tests, it missed measured formation enthalpies by 0.06 eV per atom and volumes by 1.7% on average. Its competing phases and elements may have used any of our builds. Put on one zero, their energies agreed within 0.13 meV per atom in nine of ten, but about one magnetic run in fifty ended in another state."}}, "run_times": {"relaxation_and_ground_state": ["The learned potential PET-MAD, first guess at the structure, which DFT may not use (8 atoms): 19 s on 4 vCPUs (AMD EPYC).", "r²SCAN+rVV10 single point, 8 runs (8 atoms): from 11 s (144 k-points, light settings) to 21 s (147 k-points, spin-polarised, light settings) on 4 vCPUs (AMD EPYC), summing to 2.0 min.", "r²SCAN+rVV10 single point, 4 runs (16 atoms, spin-polarised, light settings): from 13 s (72 k-points) to 17 s (108 k-points) on 16 vCPUs (AMD EPYC), summing to 58 s.", "r²SCAN+rVV10 relaxation, 2 runs (8 atoms): 9 s (200 k-points, 5 steps) and 11 s (432 k-points, 4 steps) on 16 vCPUs (AMD EPYC).", "r²SCAN+rVV10 single point with band energies (8 atoms, 200 k-points, bands at 112 k-points): 13 s on 16 vCPUs (AMD EPYC).", "r²SCAN+rVV10 single point with density of states (8 atoms, 5×5×5 k-mesh, 10×10×10 k-mesh for the density of states): 8 s on 16 vCPUs (AMD EPYC).", "r²SCAN+rVV10+SOC single point with density of states (8 atoms, 5×5×5 k-mesh, 10×10×10 k-mesh for the density of states): 27 s on 16 vCPUs (Intel Xeon).", "Together these used 43 vCPU-minutes."]}}